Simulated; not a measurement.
{"formula": "NiMnSe4", "space_group": "P2/m", "property": "magnetocrystalline anisotropy and orbital moments", "method": {"name": "r²SCAN with spin–orbit coupling, in the projected form, by second variation, summed by tetrahedra", "program": "dft", "known_error": "On 20 ferromagnetic metals in our tests, given their measured structures and orders, it had the measured easy direction for 16 and the anisotropy constant within a factor of two for 10, but another order can reverse its sign. r²SCAN has no unique form for spins that can tilt. On 60 random magnets with small cells, in the DFT code but with smearing, older PAW data and coarser k-meshes, the spin–orbit part in its multicollinear form, which we trust less, differed from the projected form's by a median of 21%, and had the other sign for 6. In the projected form, second variation came within 10% of self-consistent runs for 56 of the 58 of those that had both."}, "notes": ["These values belong to the calculated collinear order, which may well not be the real one, and another order would have others.", "The anisotropy is for 0 K, and includes the dipolar energy. We haven't tested the orbital moments against measurements.", "An element's sites are numbered as they come in the structure.", "The remaining notes are on the crystal's structure and ground state.", "Without a U, r²SCAN+rVV10 can turn an insulating sulfide or selenide with moments into a metal, as r²SCAN did GaV₄S₈ in our tests, though most such metals had no gap in HSE06 either.", "r²SCAN+rVV10 can give a metal moments that are too large, or that the real one lacks, and can choose the wrong order."], "structure": {"cell": {"a": 6.062, "b": 3.52, "c": 6.061, "beta": 109.63}, "sites": [["Ni", "1a", 0, 0, 0], ["Mn", "1e", 0.5, 0.5, 0], ["Se", "2m", 0.2478, 0, 0.7624], ["Se", "2n", 0.2355, 0.5, 0.2291]], "relaxed_in": "r²SCAN+rVV10", "starting_structure": "a calculated one from the Alexandria database"}, "values": {"anisotropy_constant_MJ_per_m3": 0.11, "anisotropy_energy_meV_per_magnetic_atom": 0.082, "easy_axis": "[−0.45 0 1]", "hard_axis": "[1 0 0.68]", "direction_is_clear_of_the_k_point_error": true, "orbital_moments_μB": {"spins along [−0.45 0 1]": {"Mn": 0.029, "Se1": 0.01, "Se2": 0.002}, "spins along b": {"Mn": 0.022, "Se1": 0.005, "Se2": 0.005}}}, "ground_state": {"method": "r²SCAN+rVV10", "program": "dft", "energy_above_hull_meV_per_atom": 42, "magnetic_order": "antiferromagnetic"}, "notes_on_the_results": {"notes": ["In the calculated order, spins are parallel out to 3.52 Å, and opposed in half of the Mn–Mn pairs at 6.06 Å and in all at 6.99 Å. The real crystal's pattern can be another.", "Spin–orbit coupling is added to the collinear state by second variation. In r²SCAN the spin moments within atomic spheres are Mn ±3.10, Se1 ±0.10, Se2 ±0.08 μB.", "The easiest direction is [−0.45 0 1]. Spins along b cost 0.082 meV per magnetic atom more, and along [1 0 0.68], the hardest, 0.245. The barrier between the first two is K = 0.108 MJ/m³, to within about 0.015 from the k-points and how they are summed.", "In meV per magnetic atom, the energy along b less that along [−0.45 0 1] is made of +0.127 from spin–orbit coupling in second variation with smearing, −0.012 from removing the smearing and −0.033 from the dipolar fields between the atoms (without a sample's shape). Half the change in each element's spin–orbit energy is Ni −0.006, Mn −0.027, Se +0.161. That splits what two elements cause together equally between them, and would add up to the first part if second order were exact.", "Orbital moments are means over a site's atoms, projected on orthogonalised (Löwdin) atomic orbitals, in second variation, and positive where parallel to the atom's spin.", "The dipolar part is summed over the spin density of the run without spin–orbit coupling. It leaves out each atom's field on itself, taking an atom to be all the points that lie nearest to it.", "In its projected form, r²SCAN sees the spin density only along the direction that is being tested, so a tilt of the spins away from that direction has no exchange field.", "The finest k-mesh has 1,296 points. The directions' energies are summed on it by tetrahedra, which have no smearing but converge more slowly with the k-mesh. The density, the spin and orbital moments and the elements' shares have a Gaussian smearing of 0.1 eV. The PAW data and the cutoff, of 528 eV, are the defaults of the DFT code."]}, "run_times": {"this_property": ["r²SCAN single point (12 atoms, 162 k-points, spin-polarised): 53 s on 8 vCPUs (Intel Xeon).", "NumPy and SciPy, dipolar sum over the spin density: 10 s on 8 vCPUs (Intel Xeon).", "r²SCAN single point with force-theorem magnetic anisotropy, continued from the converged state (12 atoms, 162 k-points, 1,296-point k-mesh for the non-self-consistent bands, spin-polarised): 7.5 min on 8 vCPUs (Intel Xeon).", "Together these used 69 vCPU-minutes."]}}